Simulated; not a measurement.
{"formula": "YbRh6P4", "space_group": "P-6", "property": "a calculation that gave no result", "of": {"calculation": "small strains"}, "method": {"name": "small strains, for the crystal as relaxed in r²SCAN", "program": "The DFT code for the ground state"}, "notes": ["The remaining notes are on the crystal's structure and ground state.", "r²SCAN binds trivalent Yb too weakly, by about 0.6 eV for each Yb atom beyond its usual error, and divalent YbCl₂ by 0.4, in our tests against measurement. It also puts Yb's filled 4f levels too high, which narrows the gap of a compound of divalent Yb or closes it."], "caution": "The crystal's structure or ground state is in some doubt; see the notes after the results.", "structure": {"cell": {"a": 6.981, "c": 3.699}, "sites": [["Yb", "1a", 0, 0, 0], ["Rh", "3j", 0.5028, 0.0667, 0], ["Rh", "3k", 0.1811, 0.7836, 0.5], ["P", "1c", "1/3", "2/3", 0], ["P", "3k", 0.3699, 0.1748, 0.5]], "relaxed_in": "r²SCAN", "starting_structure": "a calculated one from the Materials Project"}, "ground_state": {"method": "r²SCAN", "program": "dft", "energy_above_hull_meV_per_atom": 35, "magnetic_order": "antiferromagnetic"}, "notes_on_the_results": {"notes": ["A strained cell's electrons did not reach self-consistency.", "The remaining notes are on the crystal's structure and ground state.", "Learned potentials relaxed some other structures of this formula and put them higher, and DFT didn't calculate them, so one may still be lower.", "DFT often gives a metal weak moments that the real one lacks, so this one's may not be real.", "Spin–orbit coupling takes the ground state's density of states at the Fermi level from 0.79 to 1.23 per eV per atom. So large a change may come from a sharp peak, and is then unreliable.", "Spin–orbit coupling takes the ground state's largest spin moment from 0.31 to 0.20 μB."]}, "run_times": {"this_calculation": ["r²SCAN relaxation in a fixed cell for the elastic constants, with its SCF unconverged, 6 runs (44 atoms, 147 k-points, spin-polarised): from 13 min to 3.3 h on 16 vCPUs (AMD EPYC), summing to 11 h.", "r²SCAN relaxation in a fixed cell for the elastic constants, 2 runs (44 atoms, 147 k-points, spin-polarised, 8 steps): 74 to 82 min each on 16 vCPUs (AMD EPYC).", "Together these used 225 vCPU-hours."]}}